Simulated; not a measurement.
{"formula": "LiBa3Re2O9", "space_group": "P-3m1", "property": "magnetic ground state among collinear orders", "method": {"name": "r²SCAN", "program": "dft", "known_error": "On oxides and halides that come out as metals without a U in our tests, it told rightly whether a magnet has a net moment or is an antiferromagnet in 25 of 44, and gave moments to 32 of 38 that have no magnetic order. Its competing phases and elements may have used any of our builds. Put on one zero, their energies agreed within 0.13 meV per atom in nine of ten, but about one magnetic run in fifty ended in another state."}, "notes": ["The moments are spins alone, and a site's is that within a sphere whose radius is about 0.4 of its atom's shortest bond. That holds only a third to three quarters of a 4d or 5d ion's spin.", "A label such as O1 counts that element's sites, in the structure's order.", "The values with spin–orbit coupling rest on a further run, with no atom moved and the spins started along c. All the others leave it out.", "Without a U, r²SCAN can turn an insulating oxide or halide with moments into a metal.", "The magnetic orders were compared without spin–orbit coupling, which is strong on Re, and can change which is lowest.", "r²SCAN can give a metal moments that are too large, or that the real one lacks, and can choose the wrong order."], "caution": "Some of these results are doubtful; see the notes after them.", "structure": {"cell": {"a": 5.712, "c": 7.049}, "sites": [["Li", "1a", 0, 0, 0], ["Ba", "1b", 0, 0, 0.5], ["Ba", "2d", "1/3", "2/3", 0.1524], ["Re", "2d", "1/3", "2/3", 0.665], ["O", "3f", 0.5, 0, 0.5], ["O", "6i", 0.1765, 0.8235, 0.8152]], "relaxed_in": "r²SCAN", "starting_structure": "a calculated one from the Alexandria database"}, "values": {"magnetic_order": "antiferromagnetic", "kind_of_order_is_decided_in_this_method": true, "net_moment_μB_per_formula_unit": 0.0, "site_moments_μB": {"Re": [0.38, -0.38], "O1": [0.05, -0.05, 0.0], "O2": [0.05, -0.05]}, "with_spin_orbit": {"sizes_of_spin_moments_μB": {"Re": 0.33}}, "without_it_on_the_same_k_points": {"sizes_of_spin_moments_μB": {"Re": 0.38}}, "list_of_orders": [{"order": "the ground state's order (spins opposed in 2/3 of the Re–Re pairs at 4.02 Å, 1/3 at 5.77 Å and none at 6.98 Å)", "energy_meV_per_magnetic_atom": -23}, {"order": "spins opposed in 2/3 of the Re–Re pairs at 4.02 Å, 2/3 at 5.77 Å and none at 6.98 Å", "energy_meV_per_magnetic_atom": -22}, {"order": "spins opposed in 1/3 of the Re–Re pairs at 4.02 Å, 1/3 at 5.77 Å and all at 6.98 Å", "energy_meV_per_magnetic_atom": -20}, {"order": "spins opposed in 1/3 of the Re–Re pairs at 4.02 Å, 2/3 at 5.77 Å and all at 6.98 Å", "energy_meV_per_magnetic_atom": -18.3}, {"order": "no moments", "energy_meV_per_magnetic_atom": 0}]}, "ground_state": {"method": "r²SCAN", "program": "dft", "energy_above_hull_meV_per_atom": 14}, "notes_on_the_results": {"notes": ["By their coarse meshes of k-points, the list's energies can be several meV off.", "Spins are opposed in 2/3 of the Re–Re pairs at 4.04 Å and in 2/3 at 5.71 Å. The spins form (011) layers 1.4 to 2.7 Å apart, two up and two down. The pairs that O bridges at over 140° are Re–O–Re at 4.04 Å (180°), 2/3 opposed.", "This is the lowest state found from 12 collinear starts. The list's distances and energies, per Re, are from rougher runs with fewer k-points, on the structure relaxed from parallel spins. With the two compared states relaxed and with the full k-points, this state lies 32 meV per Re below the state without moments. The list leaves out further states, from −12.7 up.", "In its magnetic order, a distortion strains the crystal by up to 0.3%, which is averaged out in the structure that is given.", "Spin–orbit coupling takes the ground state's density of states at the Fermi level from 0.13 to 0.21 per eV per atom."]}}